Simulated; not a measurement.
{"property": "binding energies and charge levels of a defect pair", "host": "monoclinic HfO₂", "formula": "HfO2", "space_group": "P2_1/c", "defect": "La on a site of Hf next to Sc on a site of Hf", "symbol": "La_Hf–Sc_Hf", "method": "The defects' values and the gaps are calculated by DFT, and not measured. The main ones are the hybrid HSE06's, with PBE0's and r²SCAN's beside them where those were obtained. The program is the DFT code, a plane-wave PAW code, at 420 eV, with one mean-value k-point in each supercell. In every functional the cell is held at r²SCAN's lattice, and the host's sites and the distances between them are r²SCAN's. At each charge r²SCAN relaxed many starts in the small cell (sites, bonds made or broken, spins and random moves), and the best of those in the main cell. HSE06 then relaxed the best few at the charges that might be stable, with further starts where a carrier might settle on one atom. PBE0, whose gap is wider, relaxed HSE06's lowest states again. Charged cells have Kumagai and Oba's correction (Phys. Rev. B 89, 195205), by our own code, with the static permittivity. Band edges are the perfect crystal's in the same functional, a hybrid's from a coarse mesh plus r²SCAN's change to a fine one, and they aren't shifted to the measured gap. As a check of the size, r²SCAN's lowest structures were relaxed again in the large cell. There is no spin–orbit coupling, dispersion term or vibrational energy. Each run's spin is collinear and fixed. Open shells with no net spin were tried only on dangling bonds in a covalent crystal, or where some moments had turned over by themselves. Holes on separate anions were mostly tried only with parallel spins, so their net spin is undecided.", "known_error": "Against 60 measured levels of pairs, most of them in Si and none a deep one in an oxide, this method's HSE06 missed by 0.09 eV on average and by at most 0.42, so close levels or spins may be in the wrong order, and 14 of the 60 came out metastable or at or beyond a band's edge. Against 18 measured binding energies HSE06 missed by 0.21 eV on average and by at most 0.74, nearly always binding too strongly. Other functionals' values weren't checked against measurements. Levels in wide-gap oxides and nitrides are probably less sure, since they move with the share of exact exchange. The large cell moved about 95% of r²SCAN's levels and bindings by 0.09 eV or less, though it tends to move a layered host's further. Searching 61 defects again, with three times the random moves, found a lower state in HSE06 for 5 of them, by 0.2 to 0.5 eV, and at 7 of 183 stable charges.", "definitions": "The two parts are nearest neighbours of their kinds of site, and an interstitial lies beside its partner or on an atom beside it. A binding energy is the separate parts' energy less the pair's, so it's positive where they attract. At a fixed charge the parts share it in the cheapest way that their counted states allow, which may leave a hole (h⁺) or an electron (e⁻) to the crystal. At a given Fermi level each has its own stable charge, and electrons come and go at that level. A neutral defect is the lowest of its neutral state and its charged ones with their carriers given to the crystal, at the band's edge or self-trapped. Each charge has the lowest sites, shape and spin that were found for it, so a level may join states on unlike sites. Levels are thermodynamic. Stable charges, structures and unlabelled values are HSE06's. A level at or just beyond an edge is of a localised state, and may lie inside the real gap, above all where HSE06's is too narrow. Another functional's values are for the same charges, from its own valence band, and may lie outside its own gap. They're left out where no such state was obtained in it, or its lowest isn't counted. A state isn't counted if a carrier has over 30% of its weight spread on the far half of the atoms, so shallow, hydrogen-like levels are missing, and such a donor or acceptor shows as charged across the gap. Nor is one in which the host breaks down at an extreme charge, by joining its anions with more holes than the parts bring or by further atoms leaving their sites, though most that have a milder charge's shape do count, as do most pairs with v_O at +2. Such states weren't searched in full. A state's energy is its cell's less the perfect cell's, with its electrons exchanged at the valence band's top and no reservoir for its atoms. Its nearest atoms are in Å from its middle. An atom's moment is the spin in its share of the cell, which can be a neighbour's dangling bond's. A small v is a vacancy.", "notes_with_values_in_HSE06_unless_they_name_another_method": ["Some of these results are doubtful; see the notes after them."], "band_gap_eV": {"HSE06": 5.69, "PBE0": 6.45, "r2SCAN": 4.59}, "binding_energies": {"at_fixed_charge": [{"reaction": "La_Hf(+1) + Sc_Hf(0) → La_Hf–Sc_Hf(+1)", "doubt": "Undecided, since in HSE06 it would move by -0.9 eV with the rearranged states that aren't counted.", "binding_eV": {"HSE06": 1.57}}, {"reaction": "La_Hf(0) + Sc_Hf(0) → La_Hf–Sc_Hf(0)", "doubt": "Undecided, since in HSE06 it would move by -0.5 eV with the rearranged states that aren't counted.", "binding_eV": {"HSE06": 1.26, "PBE0": 1.27}}, {"reaction": "La_Hf(-1) + Sc_Hf(-1) → La_Hf–Sc_Hf(-2)", "binding_eV": {"HSE06": -0.11, "PBE0": -0.11, "r2SCAN": -0.11, "r2SCAN_in_the_large_cell": -0.12}}], "by_fermi_level_in_HSE06": [{"fermi_level": "the host's own trapped hole's", "reaction": "La_Hf(+2) + Sc_Hf(+1) + 2 e⁻ → La_Hf–Sc_Hf(+1)", "doubt": "Undecided, since in HSE06 it would move by -0.8 eV with the rearranged states that aren't counted.", "binding_eV": {"HSE06": 1.31}}, {"fermi_level": "mid-gap", "reaction": "La_Hf(-1) + Sc_Hf(-1) → La_Hf–Sc_Hf(-2)", "binding_eV": {"HSE06": -0.11}}, {"fermi_level": "the conduction band's bottom", "reaction": "La_Hf(-1) + Sc_Hf(-1) → La_Hf–Sc_Hf(-2)", "binding_eV": {"HSE06": -0.11}}], "between_neutral_defects_in_HSE06": {"binding_eV": {"HSE06": 1.26}, "with_their_carriers_in_the_crystal": []}, "further_apart_in_r2SCAN": {"charge": -2, "about": "Some pairings beyond nearest neighbours, on the nearest pair's kinds of site, each relaxed once at its spin, with no search. A negative energy means that it's bound more strongly.", "pairings": [{"sites_apart_Å": 4.54, "energy_above_the_nearest_pair_eV": {"r2SCAN": 0.0}}]}}, "stable_charges_in_HSE06": [1, 0, -2], "charge_transition_levels": [{"transition": "(+1/0)", "above_valence_band_eV": {"HSE06": 0.66, "r2SCAN": 0.0}, "below_conduction_band_in_HSE06_eV": 5.02}, {"transition": "(0/-2)", "above_valence_band_eV": {"HSE06": 1.33, "PBE0": 1.72, "r2SCAN": 0.55, "r2SCAN_in_the_large_cell": 0.58}, "below_conduction_band_in_HSE06_eV": 4.36}], "levels_of_metastable_charges_between": [{"transition": "(0/-1)", "above_valence_band_eV": {"HSE06": 1.38, "r2SCAN": 0.44}, "below_conduction_band_in_HSE06_eV": 4.3}, {"transition": "(-1/-2)", "above_valence_band_eV": {"HSE06": 1.28, "r2SCAN": 0.65}, "below_conduction_band_in_HSE06_eV": 4.41}], "parts_alone": {"La_Hf": {"stable_charges_in_HSE06": [2, 1, 0, -1], "charge_transition_levels": [{"transition": "(+2/+1)", "above_valence_band_eV": {"HSE06": 0.21, "PBE0": 0.59}, "below_conduction_band_in_HSE06_eV": 5.48}, {"transition": "(+1/0)", "above_valence_band_eV": {"HSE06": 0.35, "PBE0": 0.73}, "below_conduction_band_in_HSE06_eV": 5.34}, {"transition": "(0/-1)", "above_valence_band_eV": {"HSE06": 0.74, "PBE0": 1.12, "r2SCAN": 0.15, "r2SCAN_in_the_large_cell": 0.17}, "below_conduction_band_in_HSE06_eV": 4.95}]}, "Sc_Hf": {"stable_charges_in_HSE06": [1, 0, -1], "charge_transition_levels": [{"transition": "(+1/0)", "above_valence_band_eV": {"HSE06": 0.27, "PBE0": 0.65}, "below_conduction_band_in_HSE06_eV": 5.42}, {"transition": "(0/-1)", "above_valence_band_eV": {"HSE06": 0.56, "PBE0": 0.94}, "below_conduction_band_in_HSE06_eV": 5.13}]}}, "states": [{"method": "HSE06", "charge": 1, "stable_for_fermi_levels_eV": [0.0, 0.66], "net_spin_μB": 1, "structure": "One O lies between the sites, with 1 O at 1.30 Å, 1 Sc at 2.24 Å, 1 La at 2.72 Å and 1 Hf at 2.75 Å. One Sc lies 0.32 Å from a 7-fold site of Hf, with 7 O at 2.04 to 2.24 Å. One La lies on a 7-fold site of Hf, with 8 O at 2.21 to 3.18 Å. A 3-fold site of O is empty, 1.64 Å from the O, 2.30 Å from the Sc and 1.87 Å from the La. Its largest moments, in μB, are 0.53 on O and 0.38 on O.", "energy_eV": {"HSE06": 23058.382}, "of_which_Kumagai_Oba_correction_eV": -0.022, "nearest_atoms": ["O -0.40 -0.99 0.38", "Sc 1.64 -1.04 -0.54", "La -1.41 1.48 -0.09", "O -0.31 -2.00 -0.45", "O 2.99 0.17 -1.48", "O 2.47 -2.53 -1.68", "O 2.05 -2.46 0.96", "O 0.47 -0.16 -2.07", "O 2.28 0.14 1.12", "O -0.33 3.29 -0.78", "O -2.33 -0.03 -1.56", "O -0.69 2.26 1.99", "Hf 1.01 1.27 2.36", "O -2.71 2.69 -1.73", "O -3.14 2.76 1.02", "O -2.78 -0.04 1.23", "O -0.24 -0.30 2.84", "O -0.88 -3.01 1.93", "Hf -1.98 -1.42 2.59", "O 1.95 2.75 0.99"], "next_state_found": {"method": "HSE06", "higher_by_eV": {"HSE06": 0.64}, "net_spin_μB": 1, "structure": "One Sc lies on a 7-fold site of Hf, with 7 O at 2.06 to 2.21 Å. One La lies on a 7-fold site of Hf, with 7 O at 2.21 to 2.92 Å. Those two atoms are 4.03 Å apart. Of the host's other atoms, these have drawn together: O–O from 2.79 to 1.45 Å. Its largest moments, in μB, are 0.57 on O and 0.38 on O."}}, {"method": "HSE06", "charge": 0, "stable_for_fermi_levels_eV": [0.66, 1.33], "net_spin_μB": 0, "structure": "One O lies between the sites, with 1 O at 1.44 Å, 1 Sc at 2.08 Å, 1 La at 2.56 Å and 1 Hf at 2.74 Å. One Sc lies on a 7-fold site of Hf, with 7 O at 2.08 to 2.18 Å. One La lies on a 7-fold site of Hf, with 8 O at 2.23 to 3.17 Å. A 3-fold site of O is empty, 1.52 Å from the O, 2.24 Å from the Sc and 1.83 Å from the La.", "energy_eV": {"HSE06": 23059.047}, "of_which_Kumagai_Oba_correction_eV": 0, "nearest_atoms": ["O -0.36 -0.88 0.35", "Sc 1.54 -1.08 -0.50", "La -1.37 1.43 -0.10", "O -0.40 -1.95 -0.62", "O 2.47 -2.55 -1.68", "O 2.07 -2.49 0.97", "O 2.97 0.15 -1.47", "O 0.48 -0.14 -2.14", "O 2.31 0.12 1.14", "O -0.29 3.26 -0.80", "O -2.35 -0.03 -1.58", "O -0.66 2.26 1.98", "Hf 1.04 1.26 2.35", "O -2.79 -0.05 1.23", "O -2.69 2.68 -1.74", "O -3.13 2.75 1.01", "O -0.23 -0.27 2.88", "O -0.84 -3.02 1.91", "Hf -1.92 -1.41 2.54", "O 1.97 2.73 0.97"], "next_state_found": {"method": "HSE06", "higher_by_eV": {"HSE06": 0.02}, "net_spin_μB": 0, "structure": "One O lies between the sites, with 1 O at 1.46 Å, 1 Sc at 2.07 Å, 2 Hf at 2.12 to 2.85 Å and 1 La at 2.72 Å. One La lies 0.33 Å from a 7-fold site of Hf, with 8 O at 2.21 to 3.17 Å. One Sc lies 0.40 Å from a 7-fold site of Hf, with 7 O at 1.98 to 2.67 Å. A 3-fold site of O is empty, 1.00 Å from the O, 1.75 Å from the La and 2.38 Å from the Sc."}}, {"method": "HSE06", "charge": -1, "stable_for_fermi_levels_eV": null, "net_spin_μB": 1, "structure": "One La lies on a 7-fold site of Hf, with 7 O at 2.23 to 2.47 Å. One Sc lies on a 7-fold site of Hf, with 7 O at 2.02 to 2.63 Å. Those two atoms are 3.83 Å apart. Its largest moments, in μB, are 0.49 on O and 0.45 on O.", "energy_eV": {"HSE06": 23060.431}, "of_which_Kumagai_Oba_correction_eV": 0.209}, {"method": "HSE06", "charge": -2, "stable_for_fermi_levels_eV": [1.33, 5.69], "net_spin_μB": 0, "structure": "One La lies on a 7-fold site of Hf, with 7 O at 2.22 to 2.46 Å. One Sc lies on a 7-fold site of Hf, with 7 O at 1.97 to 2.51 Å. Those two atoms are 3.82 Å apart.", "energy_eV": {"HSE06": 23061.71}, "of_which_Kumagai_Oba_correction_eV": 0.609, "nearest_atoms": ["La -1.41 1.27 0.21", "Sc 1.41 -1.27 -0.21", "O 0.54 0.29 0.62", "O -0.38 -2.28 -0.46", "O 2.07 -2.69 1.26", "O 0.60 -0.53 -2.07", "O 2.99 -0.09 -1.18", "O 2.52 -2.80 -1.39", "O -0.31 3.12 -0.49", "O -2.30 -0.24 -1.30", "O -0.68 2.05 2.34", "O -2.72 -0.30 1.52", "O -3.16 2.57 1.34", "O -2.70 2.50 -1.49", "O 2.74 -0.12 1.58"], "next_state_found": {"method": "HSE06", "higher_by_eV": {"HSE06": 0.04}, "net_spin_μB": 0, "structure": "One Sc lies on a 7-fold site of Hf, with 7 O at 2.05 to 2.39 Å. One La lies on a 7-fold site of Hf, with 7 O at 2.24 to 2.44 Å. Those two atoms are 4.00 Å apart."}}], "search": {"charges_tried": [-4, -3, -2, -1, 0, 1, 2], "r2SCAN_relaxations_in_the_small_cell": 370, "r2SCAN_relaxations_in_the_main_cell": 34, "HSE06_relaxations": 37}, "host_crystal": {"lattice": "relaxed in r²SCAN", "primitive_cell_Å": ["5.1140 0.0000 -0.0063", "0.0000 5.1815 0.0000", "-0.8642 0.0000 5.2243"], "atoms_Å": ["Hf 0.8923 0.2168 1.5230", "Hf 3.3574 4.9648 3.6950", "Hf 3.7896 2.8075 1.0828", "Hf 0.4602 2.3740 4.1351", "O -0.1845 3.8465 2.7241", "O 4.4343 1.3350 2.4938", "O 4.0022 1.2557 5.1060", "O 0.2476 3.9258 0.1120", "O 1.6318 0.8613 3.4243", "O 2.6180 4.3202 1.7937", "O 2.1859 3.4521 4.4058", "O 2.0639 1.7294 0.8121"], "static_permittivity_in_r2SCAN_xx_yy_zz": [19.8, 18.3, 15.0], "supercells": {"small": {"atoms": 96, "nearest_image_Å": 10.6}, "main": {"atoms": 144, "nearest_image_Å": 12.4, "matrix": [[-1, 2, -1], [1, 2, 1], [2, -1, -1]], "k_point": [0.23, -0.23, -0.208]}, "large": {"atoms": 288, "nearest_image_Å": 15.9}}}, "notes_on_the_results": {"notes_with_values_in_HSE06_unless_they_name_another_method": ["La_Hf–Sc_Hf(+1) has more of the host's atoms off their sites than at -2, so its further carriers may be held by the rearranged host as much as by the defect.", "La_Hf–Sc_Hf(+1) wasn't searched in full, and its shape wasn't carried to further charges.", "La_Hf–Sc_Hf(0) has more of the host's atoms off their sites than at -2, so its further carriers may be held by the rearranged host as much as by the defect.", "La_Hf–Sc_Hf(+2) has a state in which atoms of the host have joined or left their sites to take the further holes, which isn't counted. It would lie under the less positive charges for a Fermi level below 0.79 eV.", "La_Hf(+1) has a state in which atoms of the host have joined or left their sites to take the further holes, which isn't counted. It would lie under the less positive charges for a Fermi level below 0.79 eV. The state that is given lies 0.49 eV above it.", "La_Hf(+2) has a state in which atoms of the host have joined or left their sites to take the further holes, which isn't counted. It would lie under the less positive charges for a Fermi level below 0.55 eV. The state that is given lies 0.54 eV above it.", "Sc_Hf(+1) has a state in which atoms of the host have joined or left their sites to take the further holes, which isn't counted. It would lie under the less positive charges for a Fermi level below 0.90 eV. The state that is given lies 0.98 eV above it.", "Sc_Hf(+2) has a state in which atoms of the host have joined or left their sites to take the further holes, which isn't counted. It would lie under the less positive charges for a Fermi level below 0.68 eV.", "In HSE06 the host traps a hole by itself, 0.10 eV from the band's edge, so a further one that a defect holds no more than 0.05 eV deeper isn't counted."]}, "run_times": ["search of many r²SCAN relaxations, four at a time, in the small cell, 9 runs (96 atoms): 1,408 to 5,924 s each on 16 vCPUs (AMD EPYC).", "r²SCAN relaxation, in the main cell, 36 runs: 72 to 754 s each on 8 vCPUs (AMD EPYC, Intel Xeon).", "HSE06 band edges, in the primitive cell (12 atoms): 17 s on 32 vCPUs (AMD EPYC).", "r²SCAN band edges, in the primitive cell, 2 runs (12 atoms): 8 to 42 s each on 32 vCPUs (AMD EPYC).", "HSE06 relaxation, in the main cell, 38 runs: 7 to 38 s each on one H100.", "r²SCAN relaxation, in the large cell: 94 s on 32 vCPUs (AMD EPYC).", "r²SCAN relaxation, in the large cell, 3 runs: 7 to 9 s each on one H100.", "PBE0 relaxation, in the main cell, 4 runs: 6 to 13 s each on one H100.", "PBE0 band edges, in the primitive cell (12 atoms): 15 s on 32 vCPUs (AMD EPYC)."]}